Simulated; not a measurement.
{"formula": "ZrNb3O6", "space_group": "R-3", "property": "vacancy", "of": {"defect": "Zr vacancy", "charge": 0}, "method": {"name": "r²SCAN supercell, relaxed in a fixed cell", "program": "dft", "known_error": "In 25 pure metals the vacancy's energy was 0.3 eV from the measured one on average and up to 1.1 eV off, and five vacancies other than O's in compounds with a gap were 0.2 to 1.1 eV too low; no alloy or metallic compound was checked, and of magnetic compounds only two oxides, whose O vacancies were 0.3 and 0.9 eV too high."}, "notes": ["It is in a supercell of 80 atoms that repeats every 10.6 Å.", "In the compound the chemical potential of Zr is at most its element's, and wherever it is lower, the vacancy costs less by as much.", "Only the neutral defect was calculated, though in a crystal with a gap a charged one may cost less.", "The remaining notes are on the crystal's structure and ground state.", "The gap in r²SCAN is typically 20 to 30% too narrow, by our tests."], "caution": "Some of these results are doubtful; see the notes after them.", "structure": {"cell": {"a": 8.179, "c": 14.559}, "sites": [["Zr", "6c", 0, 0, 0.2232], ["Nb", "18f", 0.0217, 0.2094, 0.4224], ["O", "18f", 0.0219, 0.2042, 0.6722], ["O", "18f", 0.0799, 0.503, 0.8302]], "relaxed_in": "r²SCAN", "starting_structure": "a guess, made by putting other elements into another crystal's structure, and relaxing or resizing it with learned potentials"}, "values": {"formation_energy_with_its_atom_put_in_its_element_eV": 8.07, "element_as": "ω-Zr (space group P6/mmm, lower in r²SCAN than its usual form)", "change_of_net_moment_muB": 0.0}, "ground_state": {"method": "r²SCAN", "program": "dft", "energy_above_hull_meV_per_atom": 0, "magnetic_order": "none"}, "notes_on_the_results": {"notes": ["With no atom moved, it would take 11.90 eV in a run without spin, and perhaps far less with spin. In the unrelaxed cell, electrons or holes crowd the bands, for which our own rough estimate has taken 0.31 eV off. Without such corrections, relaxing gains 4.14 eV.", "Relaxing moves the nearest atoms: 6 O by 0.05 to 0.30 Å outwards.", "The crystal's gap in r²SCAN is 1.22 eV, and the vacancy leaves 4.0 empty states in it, about 0.5 eV above the valence band.", "Many real oxides, nitrides and halides trap a hole on one or two anions beside a cation's vacancy, and a functional without exact exchange tends to spread it. So such a vacancy's empty levels may lie much deeper in the gap, and nothing here shows that it is a shallow acceptor.", "A learned potential (PET-OMat) gave DFT its first guess, and found no other low minimum by pushing the atoms around this vacancy. Eight further starting structures for DFT had a new bond or two between the vacancy's anions, or one anion moved into the empty site. One of the first kind gave the lowest form, though those anions moved apart again. Also relaxed: the same site from a starting structure with bonded anions, 0.11 eV higher (its largest move is Nb's 0.46 Å and its shortest new contact is Nb–O at 1.90 Å); the same site from its first guess, 0.15 eV higher (its largest move is O's 0.27 Å)."]}, "run_times": {"this_property": ["The learned potential PET-OMat, relaxations of a supercell with a vacancy (79 atoms, 1 defect position): 49 s on 16 vCPUs (AMD EPYC).", "r²SCAN relaxation in a fixed cell, 11 runs (2×2×2 k-mesh): from 36 s (79 atoms, 11 steps) to 2.1 min (79 atoms, 20 steps) on 16 vCPUs (AMD EPYC), summing to 15 min.", "r²SCAN single point, 24 runs (79 atoms): from 15 s (2×2×2 k-mesh) to 85 s (3×3×3 k-mesh) on 16 vCPUs (AMD EPYC), summing to 21 min.", "r²SCAN single point, 2 runs (20 atoms): 9 s (32 k-points) and 16 s (108 k-points) on 4 vCPUs (AMD EPYC).", "Together these used 9.9 vCPU-hours.", "Its runs, timed or not, include those on the perfect crystal, but not any shared ones behind its element's energy."]}}